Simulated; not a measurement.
{"formula": "YSc2Cu4Ge2Si2", "space_group": "Immm", "property": "orbital make-up of the electronic states", "method": {"name": "r²SCAN, with Löwdin's projections of the states", "program": "our DFT code", "known_error": "In our tests on 61 crystals, our DFT code and VASP agreed within 0.05 eV on a centre and 1 point on a share nine times in ten, but another choice of orbitals often changes a share by 10 to 60% of itself, and typically moves a centre by 0.1 eV, or by 0.3 for an early metal's d and 0.7 for a metal's p."}, "notes": ["Our DFT code projects the states on free atoms' orbitals, made orthogonal by Löwdin's method, and our own script averages over energy, so counts and shares are approximate.", "A shell's centre is the mean energy of the middle 80% of its filled states, over all its element's atoms, and its marks are the means around their 10% and 90% points. Its count includes its share of the bonds, so a formally empty shell has one too.", "Energies are from the Fermi level, and states are counted down to −12 eV, or −17 for Y 4d, Sc 3d, Ge 4s, Ge 4p and Si 3p. A shell may have gaps between its marks, so its centre is a mean and needn't be a level. Weight in a distant band can pull a mark far out, and the centre too.", "Densities of states are of both spins, and are converged to about 5%, except beside narrow peaks and in dips. Those at the Fermi level are averaged over about 0.1 eV, so beside a steep edge they take in its tail.", "The rest of the states lies in shells that aren't named, such as most elements' outer s, or in no orbital, as between the atoms. Most metals' empty p shells aren't projected on, so their neighbours' counts and shares take in part of that weight.", "The d shells of Y and Sc are wide enough to take in part of the neighbours' states, so their weight in the filled states and at the Fermi level can be too high."], "structure": {"cell": {"a": 3.975, "b": 6.582, "c": 13.302}, "sites": [["Y", "2a", 0, 0, 0], ["Sc", "4j", 0.5, 0, 0.3725], ["Cu", "8l", 0, 0.3074, 0.3229], ["Ge", "4h", 0, 0.1869, 0.5], ["Si", "4i", 0, 0, 0.2209]], "relaxed_in": "r²SCAN", "starting_structure": "a calculated one from the Open Quantum Materials Database"}, "values": {"filled_shells": {"Y 4d": {"electrons_per_atom": 2.3, "centre_eV": -2.76, "lower_mark_eV": -7.9, "upper_mark_eV": -0.5}, "Sc 3d": {"electrons_per_atom": 1.9, "centre_eV": -2.3, "lower_mark_eV": -6.8, "upper_mark_eV": -0.4}, "Cu 3d": {"electrons_per_atom": 9.7, "centre_eV": -3.68, "lower_mark_eV": -4.7, "upper_mark_eV": -2.5}, "Ge 4s": {"electrons_per_atom": 1.4, "centre_eV": -9.14, "lower_mark_eV": -11.0, "upper_mark_eV": -5.2}, "Ge 4p": {"electrons_per_atom": 3.2, "centre_eV": -3.08, "lower_mark_eV": -6.2, "upper_mark_eV": -1.1}, "Si 3p": {"electrons_per_atom": 3.5, "centre_eV": -3.4, "lower_mark_eV": -6.1, "upper_mark_eV": -0.8}}, "states_at_the_fermi_level_per_eV_per_atom": 0.19, "mean_states_per_eV_per_atom_in_ranges_from_the_fermi_level": {"−1.5 to 0 eV": 0.43, "−0.3 to 0 eV": 0.27, "0 to 0.3 eV": 0.16, "0 to 1.5 eV": 0.33}, "shares_at_the_fermi_level_percent": {"Sc 3d": 32, "Si 3p": 22, "Y 4d": 15, "Cu 3d": 14, "Ge 4p": 7, "the rest": 8}, "states_at_the_fermi_level_per_eV_per_atom_of_its_element": {"Y 4d": 0.32, "Sc 3d": 0.33, "Cu 3d": 0.074, "Ge 4s": 0.004, "Ge 4p": 0.072, "Si 3p": 0.22}}, "ground_state": {"method": "r²SCAN", "program": "our DFT code", "energy_above_hull_meV_per_atom": 1, "magnetic_order": "none"}, "notes_on_the_results": {"notes": ["Within 1.5 eV of the Fermi level the density of states, per eV and atom and averaged over about 0.1 eV, is highest (0.66) at −1.15 eV. Within 1.5 eV of the Fermi level it is lowest (0.15) at +0.15 eV."]}, "run_times": {"this_property": ["Our DFT code, r²SCAN single point with density of states (11 atoms, 9×9×9 k-mesh, 17×17×17 k-mesh for the density of states): 61 s on 16 vCPUs (AMD EPYC)."]}}